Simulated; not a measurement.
{"formula": "ZnZrN2", "space_group": "P3m1", "property": "point defect", "of": {"defect": "Zn on N's site", "site": ["N", "1c", "2/3", "1/3", 0.1898]}, "method": {"name": "r²SCAN supercell at one k-point, searched from several starting structures in PBEsol, corrected for its size, and set against HSE06's band edges", "program": "VASP 6.6.1, with our DFT code for the band edges and the permittivity, and pydefect 0.10.1 for the correction", "known_error": "This sort of defect wasn't checked systematically, but donors' levels deeper than 0.1 eV were 0.4 eV from measured ones on average, and anion vacancies' 0.6 eV; formation energies were 0.5 eV off for Schottky and Frenkel pairs, nearly all in halides, and a like calculation of neutral oxygen vacancies was 0.8 eV off."}, "notes": ["The remaining notes are on the crystal's structure and ground state.", "The gap in r²SCAN is typically 20 to 30% too narrow, by our tests."], "caution": "Some of these results are doubtful; see the notes after them.", "values": {"host_band_gap_eV": 3.21, "stable_charges": null, "transition_levels": [{"charges": "+3/+1", "above_valence_band_eV": null, "below_conduction_band_eV": null}, {"charges": "+1/0", "above_valence_band_eV": null, "below_conduction_band_eV": null}, {"charges": "0/-1", "above_valence_band_eV": 2.46, "below_conduction_band_eV": 0.74}, {"charges": "-1/-2", "above_valence_band_eV": 2.6, "below_conduction_band_eV": 0.6}], "formation_energy_with_fermi_level_at_valence_band_top_eV": {"+3": -2.54, "+2": 0.14, "+1": null, "0": 4.8, "-1": 7.27, "-2": 9.87}, "formation_energy_with_fermi_level_in_mid_gap_eV": null, "growth_for_these_energies": {"chemical_potentials_from_elements_at_0_K_eV": {"Zn": 0.0, "N": -0.41}, "in_equilibrium_with": ["elemental Zn", "solid Zr₃N₄ from the Materials Project"]}, "unpaired_electrons": {"+3": 0, "+1": 0, "0": 1, "-1": null, "-2": 1}}, "structure": {"cell": {"a": 3.279, "c": 5.274}, "sites": [["Zn", "1a", 0, 0, 0], ["Zr", "1b", "1/3", "2/3", 0.4479], ["N", "1a", 0, 0, 0.6332], ["N", "1c", "2/3", "1/3", 0.1898]], "relaxed_in": "r²SCAN", "starting_structure": "a calculated one from the Materials Project"}, "ground_state": {"method": "r²SCAN", "program": "our DFT code", "energy_above_hull_meV_per_atom": 0, "magnetic_order": "none"}, "notes_on_the_results": {"notes": ["Charges from +3 to −3 were calculated, in a supercell of 72 atoms whose images lie 9.8 Å apart. There, at one mean-value k-point, away from Γ, VASP relaxed 24 defect structures with PBEsol, and then, with r²SCAN, the best at each charge that the defect held. A relaxation stops, often at its first step in the second functional, once it is predicted to gain under 4 meV more in the first or 8 meV in the second, and that gain is counted. One that runs out of steps may have up to 50 meV left. The size correction (after Kumagai and Oba) uses a static permittivity of 14 to 48 by axis. Of two sites it is on the one that is lowest at a charge of −3, by 0.51 eV in PBEsol. Its other charges were started only there, and on another site its levels may differ.", "Aligned by the mean electrostatic potential, HSE06's valence-band top lies 0.52 eV below r²SCAN's, and its conduction-band bottom 0.21 eV above r²SCAN's, whose gap is 2.48 eV with the supercell's settings. Unless it is said below, a deep level stays put while those edges move, so its depth changes by that edge's shift.", "It isn't clear whether one of its orbitals shifts with a band edge from r²SCAN to HSE06, which leaves its level (−2/−3) unsettled.", "At a charge of −3, it has 3 Zn at 2.26 Å and 3 Zr at 2.59 Å, where N had 3 Zn at 2.14 Å and 3 Zr at 2.33 Å, and lies 0.6 Å off the site. At a charge of −2, with one unpaired electron and 61% of the atoms' spin on three Zr and one Zn, it has 3 Zn at 2.26 Å and 3 Zr at 2.65 Å, where N had 3 Zn at 2.14 Å and 3 Zr at 2.33 Å, and lies 0.6 Å off the site. At a charge of −1, it has 3 Zn at 2.27 Å and 3 Zr at 2.72 Å, where N had 3 Zn at 2.14 Å and 3 Zr at 2.33 Å, and lies 0.6 Å off the site. At a charge of 0, with one unpaired electron and 41% of the atoms' spin on two Zn and one Zr, it has 3 Zn at 2.29 to 2.33 Å and 3 Zr at 2.77 to 2.83 Å, where N had 3 Zn at 2.14 Å and 3 Zr at 2.33 Å, and lies 0.7 Å off the site. At a charge of +3, it has 3 N at 2.15 Å and 3 Zn at 2.43 Å, where N had 3 Zn at 2.14 Å and 3 Zr at 2.33 Å (of which 3 Zr are now 3.70 Å away), and lies 1.8 Å off the site.", "By these energies the crystal can't form from N₂ at 1000 K and 1 bar (−1.03 eV for N), so the growth that needs the least of that gas is taken, whether or not it is the best.", "The following capture's numbers are only for information, and aren't settled, since the energy of one of its two charges isn't. At a charge of 0 the defect can capture a hole from the valence-band top, which frees 2.34 eV. The atoms then move, by 6.0 amu^½ Å in mass-weighted distance, and give 0.54 eV to phonons, so the emission peaks at 1.81 eV. Of that relaxation, 0.21 eV is the correction for the cell's size, mostly for the ions' polarisation beyond it. The motion and its forces are only those within the cell. By the forces that set off that motion, the phonons' mean energy is 43 meV, and so the Huang–Rhys factor is 12. That makes the band 0.36 eV wide at half its height in the cold, and 0.43 eV at 300 K. The two states' parabolas cross 1.5 eV up, which is the classical barrier to capture without light. Any error in HSE06's gap passes into these energies. This capture is at the level (+1/0), 2.34 eV above the valence-band top and 0.86 eV below the conduction-band bottom. That isn't among the levels above, since the state at a charge of +1 misses being stable by 0.10 eV where it comes nearest. In that state, it has 3 N at 2.25 to 2.49 Å and 3 Zn at 2.33 to 2.40 Å, where N had 3 Zn at 2.14 Å and 3 Zr at 2.33 Å (of which 3 Zr are now 3.24 to 3.34 Å away), and lies 1.4 Å off the site.", "The spin isn't settled, since with two unpaired electrons the charge of −1 lies only about 0.10 eV higher than with none.", "The energy at a charge of −3 turns on whether one of its orbitals shifts with a band edge from r²SCAN to HSE06, so neither that nor its levels are settled. The closed shell at a charge of +1 came out unstable beside a stable open one, from whose structure it wasn't started. So a lower form or spin of it may have been missed, and its energy and levels aren't settled. That charge may be the lowest in mid-gap, so the energy there isn't settled. Whether a charge more negative than −2 is stable isn't known, since that turns on an energy that this method can't give.", "These numbers aren't settled, and are only for information. The charges that came out stable are +3, 0, −1, −2 and −3. With the Fermi level at the valence-band top, the formation energy came out at 2.46 eV at a charge of +1 and 12.73 eV at −3. Counted from the valence-band top, the runs put the level (+3/0) at 2.45 eV and the level (−2/−3) at 2.86 eV. In mid-gap the formation energy came out at 2.27 eV.", "With the Fermi level less than 0.85 eV above the valence-band top its energy is below zero, so it would form until it had pushed the Fermi level back.", "The charge −1 is stable by only 0.07 eV, which is within this method's error, so it may not be stable at all. No charge more positive than +3 was calculated, though it may reach one, so a level may be missing, and the formation energy too high. Each charge's spin was chosen at a k-point that splits degenerate levels, and in PBEsol unless another came close there, so a higher one may be the true one. Only the nearest neighbours are listed, so longer bonds may be left out. HSE06 often makes so wide a gap too narrow, by a few tenths of an eV or, in the widest, by over 2 eV, so levels may lie further from one edge or both than is given, and one just inside the true gap may be missed. The edges' error also passes into the formation energies of charged states, and of those with a shallow or localised carrier."]}, "run_times": {"this_property": ["Our DFT code, r²SCAN single point (4 atoms, 240 k-points): 5 s on 4 vCPUs (AMD EPYC).", "Our DFT code, HSE06 single point with band energies, 2 runs (4 atoms, 240 k-points): 15 s (bands at 1 k-point) and 16 s (bands at 2 k-points) on 16 vCPUs (AMD EPYC).", "Our DFT code, r²SCAN single point with band energies (4 atoms, 450 k-points, bands at 4 k-points): 5 s on 4 vCPUs (AMD EPYC).", "Our DFT code, r²SCAN DFPT Γ-point phonons, permittivity and Born charges with their ground state (4 atoms, 240 k-points, further k-points of its own for the field's response): 20 s on 4 vCPUs (AMD EPYC).", "pydefect, finite-size charge corrections, 29 runs: 2 to 4 s each on 4 vCPUs, summing to 78 s.", "Its runs, timed or not, include those on the perfect crystal, and any on an element, but not those behind its hull of competing phases."]}}